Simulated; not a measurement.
{"material": "amorphous Zn₅₆Si₃₀Sn₁₄ oxide", "nominal_atomic_percent": {"O": 59.02, "Si": 12.3, "Sn": 5.74, "Zn": 22.95}, "how_its_cells_were_made": "The learned potential PET-MAD-S 1.6 cooled 6 melts of about 100 atoms (starting temperature 3300 to 4000 K) at 72 to 89 K/ps, with its pressure corrected to DFT's, to 45% of their starting temperature, and then to 300 K in a few ps. VASP, in r²SCAN+rVV10 without spin, then relaxed each glass's atoms and volume at 0 K. Springs kept the hot anions from pairing. So fast a quench leaves more disorder than a real glass has, and the composition may really crystallise or unmix.", "cell": "Number 2 of 6. One cell's values scatter about the glass's.", "atoms_in_the_cell": {"O": 59, "Si": 12, "Sn": 6, "Zn": 23}, "structure": {"method": "A learned potential's quench, last relaxed in r²SCAN+rVV10 by our DFT code.", "cubic_cell_side_angstrom": 10.791, "positions_angstrom": {"O": [[9.6, 7.68, 6.02], [4.87, 4.14, 1.96], [4.45, 8.26, 1.65], [7.33, 10.22, 1.49], [8.11, 8.49, 8.09], [7.46, 3.51, 5.59], [1.86, 8.05, 10.65], [2.19, 3.55, 8.12], [5.31, 6.86, 7.5], [5.23, 1.68, 1.13], [8.93, 5.54, 4.67], [9.45, 0.15, 6.1], [3.07, 5.53, 6.73], [10.44, 1.08, 2.04], [7.68, 2.15, 3.34], [6.17, 5.46, 3.8], [7.29, 7.76, 4.82], [9.39, 7.68, 3.27], [1.02, 5.42, 2.85], [3.71, 5.89, 9.33], [4.06, 0.26, 3.78], [9.31, 6.23, 0.61], [6.52, 0.99, 5.85], [2.89, 2.54, 2.45], [2.11, 7.76, 3.05], [5.45, 9.64, 7.1], [1.92, 3.51, 5.31], [7.14, 7.44, 1.57], [1.83, 10.37, 1.92], [0.72, 0.95, 10.4], [1.4, 9.25, 6.56], [7.02, 3.15, 9.57], [8.15, 5.88, 7.38], [8.06, 0.98, 8.57], [4.75, 1.03, 8.76], [4.82, 8.56, 4.4], [10.24, 6.9, 8.54], [5.24, 4.27, 7.73], [5.1, 8.58, 9.92], [3.56, 5.67, 3.73], [0.66, 3.18, 0.73], [3.62, 3.11, 10.67], [2.47, 10.01, 9.04], [9.74, 3.87, 2.8], [7.5, 4.72, 1.57], [6.97, 6.17, 10.08], [10.37, 8.83, 0.84], [1.35, 0.93, 7.5], [9.12, 2.08, 10.78], [0.74, 5.41, 10.33], [0.0, 9.73, 8.82], [4.72, 3.39, 4.44], [10.72, 9.87, 3.67], [9.95, 2.75, 5.38], [0.37, 4.93, 6.79], [2.94, 5.9, 1.18], [3.94, 1.64, 6.2], [9.34, 3.42, 8.43], [1.3, 1.16, 4.2]], "Si": [[1.31, 10.13, 7.88], [8.44, 2.39, 9.32], [4.07, 2.82, 1.41], [4.3, 5.62, 7.8], [1.89, 4.38, 6.73], [2.45, 6.22, 2.7], [4.8, 4.67, 3.48], [10.61, 1.83, 0.61], [8.75, 7.15, 4.66], [7.66, 6.1, 0.77], [9.03, 7.24, 7.55], [0.74, 0.27, 2.94]], "Sn": [[7.84, 4.23, 3.5], [10.62, 4.85, 1.3], [3.19, 1.97, 4.36], [8.27, 1.62, 5.22], [1.14, 9.9, 10.76], [3.69, 7.33, 0.02]], "Zn": [[9.11, 10.25, 8.01], [4.97, 10.5, 5.36], [5.55, 2.97, 6.18], [6.34, 0.53, 7.72], [2.38, 4.39, 10.03], [6.8, 1.14, 2.02], [3.09, 1.81, 7.94], [10.75, 7.33, 10.3], [0.35, 8.23, 2.62], [5.98, 7.5, 3.26], [9.13, 4.36, 6.43], [10.6, 4.91, 8.69], [0.38, 1.45, 6.01], [6.49, 7.71, 8.86], [10.65, 9.38, 5.5], [5.69, 7.96, 5.99], [5.95, 9.16, 0.86], [5.34, 2.35, 9.98], [8.64, 8.9, 1.86], [3.48, 9.28, 3.12], [4.31, 9.87, 8.63], [0.33, 3.91, 4.19], [6.97, 4.84, 8.59]]}}, "density": {"method": "The volume that VASP's r²SCAN+rVV10 gave after the learned potential's quench.", "known_error": "It was 4% from the measured density (root mean square) in 45 oxide glasses and dense films.", "g_per_cm3": 4.62}, "thermal_conductivity": {"method": "Calculated by the harmonic theory of Allen and Feldman, in r²SCAN+rVV10 without spin, by our plane-wave PAW DFT code. That relaxed the cell's atoms again at its volume, to 0.003 eV/Å, and found its force constants by perturbation theory, at 500 eV and Γ. They were interpolated to 4×4×4 wavevectors, with the long-ranged forces of the Born charges. A mode's diffusivity sums its couplings to the others by the heat flux, and we gave that sum's delta function a Gaussian's standard deviation of 1.2 meV, which is four spacings of the lower half of the modes. The modes have Bose–Einstein statistics, and the structure is frozen at every temperature. Anharmonicity, the long free paths of sound waves, any electrons' heat and a film's interfaces are left out.", "known_error": "It usually reads low, and it failed its check on films. For about 55 bulk oxide glasses at room temperature, it gave a median 0.8 of the measured value, and 0.65 to 1.1 for eight in ten. About a quarter of those were measured as diffusivities, which we multiplied by our own heat capacities. For 19 oxide and nitride films the median was 0.8 too, but that range was 0.5 to 1.6, and it predicted the changes between one laboratory's films no better than assuming none. In–Zn and In–Ga–Zn oxides read 0.45 to 0.75, and no oxide of Hf or Zr could be checked. Other temperatures are nearly unchecked, and the cold values can be much lower still, as Si₃N₄'s was at 100 K.", "at_300_k_w_per_m_k": 0.687, "along_x_y_and_z_at_300_k_w_per_m_k": [0.727, 0.645, 0.691], "by_temperature_w_per_m_k": {"100 K": 0.404, "150 K": 0.52, "200 K": 0.596, "250 K": 0.649, "300 K": 0.687, "400 K": 0.736, "500 K": 0.765, "600 K": 0.783}}, "dielectric_response": {"method": "Perturbation theory in r²SCAN+rVV10 by our DFT code, on a shifted 2×2×2 mesh, with the ions' part from the harmonic modes at Γ. One soft mode can dominate that part in a cell.", "known_error": "These weren't themselves checked against measurements. In 356 oxide cells both constants were a median 2% above those of a method in VASP, whose static constant erred by about 25% against measured oxides. That one was 1.6 to 1.8 times too high for five of nine films with much La or Zr, and only 0.4 to 0.6 of the four highest measured constants, those of Nb₂O₅, SrTa₂O₆, LaLuO₃ and a bismuth borate.", "electronic_dielectric_constant": 3.32, "static_dielectric_constant": 9.68, "mean_born_charges_e": {"O": -1.86, "Si": 3.19, "Sn": 3.78, "Zn": 2.11}}, "run_times": ["r²SCAN+rVV10 relaxation, perturbation theory with a field and Allen–Feldman sums in our DFT code (100 atoms): 460 s on 16 vCPUs (AMD EPYC)."]}